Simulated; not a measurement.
{"material": "amorphous Al₀.₈La₀.₂O₁.₅ on Ge", "family": "amorphous insulators on silicon, germanium and other cubic channels", "design": {"channel": "Ge", "host": "Al", "guest": "La", "share": 0.2, "nitrogen": 0}, "what": "one periodic stack of amorphous Al₀.₈La₀.₂O₁.₅ and Ge(001), with two interfaces", "formula": "Al45La11Ge88O100", "method": "A stack is periodic, with two abrupt interfaces on Ge(001), and has no native oxide, interlayer, hydrogen or fixed charge. The insulator has just enough extra anions to take the electrons of the faces' cut bonds. The insulator was melted and quenched between the faces by the learned potential PET-MAD, with every mass set to 25 u, under restraints that keep the channel whole, its back bonds free of anions, the anions apart and the film unpolarised. Then r²SCAN relaxed it for up to about eight steps at one k-point, with the channel's inner planes held, and lined up the two sides by the potentials at their atoms. The insulator's edges are medians over 6 cells of the glass alone, which PET-MAD quenched and r²SCAN relaxed. They are from PBE0 with 1/ε∞ of exact exchange, in one snapshot of PET-MAD's zero-point and 300 K vibrations. The channel's edges are HSE06's at r²SCAN's lattice, with the valence edge raised as spin–orbit coupling raises r²SCAN's. The code is our DFT code, but for the channel's lattice and spin–orbit shift and the glass's ε∞, which are VASP's.", "check_against_measurements": {"summary": "This method failed its check, against internal photoemission from one group on 12 channels and photoemission from seven groups on silicon. Between channels, a change in the insulator's conduction edge over the channel's valence edge was 0.68 eV off (root mean square), where 0.5 was allowed and predicting no change gives 0.70. A change of insulator was 0.69 eV off for electrons, against 0.64, and 0.87 for holes, against 0.92. Without silica, both were about twice as far off as predicting no change. Against internal photoemission, the conduction edges of insulators other than silica lay 0.5 eV too low on silicon, on average, and 0.5 eV too high on germanium. Barriers for holes were 0.7 eV too high on average, and Al₂O₃'s and HfO₂'s on silicon 0.9 to 2.3 eV too high. Nine of the alloy channels weren't compared, SiGe among them. The channel's gap, which the barrier for electrons subtracts, is unchecked, as are the density, the permittivity and the bonds.", "properties": {}}, "caveats": ["The potential feels no long-range field, and it sets where the ions near the interface end up, and so the interface's dipole. Melting eight pairs again in r²SCAN moved their mean barriers by up to 0.7 eV, and the standard errors leave that out.", "A stack has a gap if r²SCAN gives it over 0.3 eV at its one k-point. The others are averaged in, and the mean is unsound if they are the majority.", "By our own rule, a cell is partly crystallised if its cations' strongest Bragg peak is over half a perfect crystal's. Glassy ones have 0.15 to 0.4 of it, and some lie between.", "The hybrid's gaps of these glasses can miss those of real films by about 2 eV either way. Silica's is 9.9 eV against a measured 8.9 (Afanas'ev and Stesmans, 2000)."], "against_photoemission": "This very pair wasn't compared. In the check's Al₂O₃ on Ge, the insulator's conduction edge over the channel's valence edge is 0.58 eV above one group's measured value, and the barrier for holes is 0.48 eV above what follows from that group's gap of the insulator. This design may miss by another amount.", "this_stack": {"electron_barrier_ev": 2.9, "hole_barrier_ev": 3.208, "r2scan_gap_at_one_k_point_ev": 0.943}, "mean_of_all_stacks": {"electron_barrier_ev": 2.862, "hole_barrier_ev": 3.245, "percent_with_a_gap": 90.0}, "partly_crystallised": false, "strongest_bragg_peak_of_the_cations": 0.189, "mean_atom_of_the_channel_faces": {"bonds_to_insulator_anions": 2.062, "bonds_to_insulator_cations": 0.0, "bonds_along_the_face": 0.0, "share_with_under_four_bonds": 0.0}, "largest_force_left_ev_angstrom": 0.035, "quench_ps": 14.4, "structure_from_learned_potential": {"lattice_angstrom": [[11.361, 0.0, 0.0], [0.0, 11.361, 0.0], [0.0, 0.0, 32.222]], "sites_fractional": [["Ge", 0.9858, 0.9922, 0.4382], ["Ge", 0.2684, 0.2774, 0.4402], ["Ge", 0.0281, 0.5214, 0.4394], ["Ge", 0.2386, 0.7357, 0.44], ["Ge", 0.5276, 0.0165, 0.4356], ["Ge", 0.7332, 0.2243, 0.4426], ["Ge", 0.5022, 0.4813, 0.4478], ["Ge", 0.778, 0.789, 0.4387], ["Ge", 0.1346, 0.386, 0.394], ["Ge", 0.376, 0.1281, 0.3983], ["Ge", 0.1261, 0.8762, 0.397], ["Ge", 0.3906, 0.6241, 0.4009], ["Ge", 0.6309, 0.3718, 0.3995], ["Ge", 0.8745, 0.1282, 0.3956], ["Ge", 0.6389, 0.8842, 0.3914], ["Ge", 0.8784, 0.6312, 0.3996], ["Ge", 0.0032, 0.2551, 0.3539], ["Ge", 0.2519, 0.0019, 0.354], ["Ge", 0.0016, 0.7509, 0.3531], ["Ge", 0.2619, 0.5087, 0.3524], ["Ge", 0.5013, 0.2528, 0.3537], ["Ge", 0.7577, 0.0085, 0.3492], ["Ge", 0.5043, 0.7533, 0.354], ["Ge", 0.7523, 0.5021, 0.3555], ["Ge", 0.125, 0.125, 0.3085], ["Ge", 0.375, 0.375, 0.3085], ["Ge", 0.125, 0.625, 0.3085], ["Ge", 0.375, 0.875, 0.3085], ["Ge", 0.625, 0.125, 0.3085], ["Ge", 0.875, 0.375, 0.3085], ["Ge", 0.625, 0.625, 0.3085], ["Ge", 0.875, 0.875, 0.3085], ["Ge", 0.0, 0.0, 0.2644], ["Ge", 0.25, 0.25, 0.2644], ["Ge", 0.0, 0.5, 0.2644], ["Ge", 0.25, 0.75, 0.2644], ["Ge", 0.5, 0.0, 0.2644], ["Ge", 0.75, 0.25, 0.2644], ["Ge", 0.5, 0.5, 0.2644], ["Ge", 0.75, 0.75, 0.2644], ["Ge", 0.125, 0.375, 0.2204], ["Ge", 0.375, 0.125, 0.2204], ["Ge", 0.125, 0.875, 0.2204], ["Ge", 0.375, 0.625, 0.2204], ["Ge", 0.625, 0.375, 0.2204], ["Ge", 0.875, 0.125, 0.2204], ["Ge", 0.625, 0.875, 0.2204], ["Ge", 0.875, 0.625, 0.2204], ["Ge", 0.0, 0.25, 0.1763], ["Ge", 0.25, 0.0, 0.1763], ["Ge", 0.0, 0.75, 0.1763], ["Ge", 0.25, 0.5, 0.1763], ["Ge", 0.5, 0.25, 0.1763], ["Ge", 0.75, 0.0, 0.1763], ["Ge", 0.5, 0.75, 0.1763], ["Ge", 0.75, 0.5, 0.1763], ["Ge", 0.125, 0.125, 0.1322], ["Ge", 0.375, 0.375, 0.1322], ["Ge", 0.125, 0.625, 0.1322], ["Ge", 0.375, 0.875, 0.1322], ["Ge", 0.625, 0.125, 0.1322], ["Ge", 0.875, 0.375, 0.1322], ["Ge", 0.625, 0.625, 0.1322], ["Ge", 0.875, 0.875, 0.1322], ["Ge", 0.9975, 0.0021, 0.0867], ["Ge", 0.2599, 0.2436, 0.0882], ["Ge", 0.0025, 0.4966, 0.0872], ["Ge", 0.2485, 0.7572, 0.0893], ["Ge", 0.5032, 0.9954, 0.0867], ["Ge", 0.7472, 0.2558, 0.0894], ["Ge", 0.4972, 0.5032, 0.0882], ["Ge", 0.7579, 0.7447, 0.0847], ["Ge", 0.143, 0.3776, 0.0473], ["Ge", 0.3687, 0.1089, 0.0409], ["Ge", 0.1215, 0.8715, 0.0432], ["Ge", 0.3845, 0.6456, 0.0472], ["Ge", 0.6126, 0.3683, 0.0457], ["Ge", 0.8831, 0.1463, 0.0459], ["Ge", 0.6394, 0.8801, 0.0421], ["Ge", 0.8788, 0.6101, 0.0386], ["Ge", 0.0429, 0.2383, 0.0027], ["Ge", 0.2357, 0.9902, 0.9928], ["Ge", 0.0363, 0.7156, 0.9982], ["Ge", 0.2531, 0.5255, 0.0087], ["Ge", 0.5175, 0.2153, 0.0004], ["Ge", 0.7502, 0.0344, 0.0032], ["Ge", 0.4913, 0.7817, 0.9989], ["Ge", 0.7362, 0.4817, 0.0002], ["O", 0.1008, 0.1227, 0.7964], ["La", 0.164, 0.1196, 0.6754], ["O", 0.2431, 0.5371, 0.7519], ["Al", 0.1752, 0.4352, 0.714], ["La", 0.4373, 0.9307, 0.9125], ["O", 0.6668, 0.4368, 0.6034], ["O", 0.374, 0.3876, 0.4566], ["Al", 0.4252, 0.4006, 0.936], ["Al", 0.1974, 0.9332, 0.5715], ["O", 0.3186, 0.9903, 0.6943], ["O", 0.4383, 0.5832, 0.8538], ["Al", 0.2875, 0.5733, 0.8765], ["Al", 0.8928, 0.8798, 0.9356], ["O", 0.8327, 0.0339, 0.5749], ["Al", 0.5785, 0.7877, 0.647], ["O", 0.0338, 0.4811, 0.698], ["O", 0.496, 0.257, 0.5606], ["O", 0.2771, 0.7575, 0.7228], ["O", 0.6248, 0.9381, 0.5427], ["O", 0.0324, 0.1528, 0.6182], ["O", 0.3203, 0.2292, 0.6466], ["O", 0.4615, 0.9044, 0.7581], ["Al", 0.9051, 0.3494, 0.512], ["Al", 0.6719, 0.5144, 0.6515], ["O", 0.5697, 0.4676, 0.6893], ["O", 0.0208, 0.6274, 0.5444], ["O", 0.2886, 0.715, 0.8082], ["Al", 0.1191, 0.1564, 0.5144], ["La", 0.4216, 0.6108, 0.6999], ["Al", 0.0576, 0.2849, 0.5917], ["O", 0.4748, 0.2662, 0.852], ["La", 0.0395, 0.1412, 0.9066], ["O", 0.2632, 0.6979, 0.9062], ["O", 0.2128, 0.2119, 0.8664], ["O", 0.8151, 0.0605, 0.753], ["Al", 0.4422, 0.6985, 0.817], ["O", 0.9983, 0.4227, 0.4779], ["O", 0.22, 0.9451, 0.9377], ["O", 0.6136, 0.7749, 0.7005], ["La", 0.3473, 0.4091, 0.5362], ["O", 0.2104, 0.9564, 0.625], ["O", 0.0716, 0.3957, 0.7733], ["O", 0.9431, 0.955, 0.8911], ["O", 0.864, 0.2441, 0.8979], ["O", 0.5362, 0.7652, 0.9447], ["Al", 0.5785, 0.5183, 0.868], ["O", 0.4242, 0.7876, 0.6488], ["O", 0.1986, 0.3515, 0.5897], ["Al", 0.9488, 0.507, 0.6547], ["O", 0.2708, 0.4742, 0.672], ["Al", 0.7648, 0.202, 0.7699], ["O", 0.2311, 0.2917, 0.7267], ["O", 0.2675, 0.7826, 0.4912], ["O", 0.8673, 0.0249, 0.6657], ["Al", 0.8199, 0.909, 0.7716], ["Al", 0.0229, 0.6175, 0.826], ["O", 0.5363, 0.4959, 0.5004], ["Al", 0.8909, 0.3704, 0.9295], ["La", 0.8396, 0.8, 0.6678], ["O", 0.0146, 0.2593, 0.5389], ["Al", 0.5747, 0.3185, 0.7094], ["O", 0.8093, 0.5208, 0.6773], ["O", 0.9425, 0.6301, 0.618], ["O", 0.9453, 0.7144, 0.8611], ["La", 0.6496, 0.227, 0.9025], ["Al", 0.2031, 0.6877, 0.763], ["O", 0.439, 0.8314, 0.8454], ["O", 0.5751, 0.0462, 0.8852], ["O", 0.0188, 0.3096, 0.954], ["O", 0.6426, 0.4382, 0.8287], ["O", 0.8981, 0.5072, 0.9082], ["O", 0.1399, 0.8491, 0.8621], ["Al", 0.242, 0.1187, 0.8232], ["La", 0.5208, 0.0301, 0.814], ["O", 0.1034, 0.8218, 0.5504], ["O", 0.8555, 0.0029, 0.9647], ["Al", 0.2765, 0.8609, 0.8316], ["O", 0.4543, 0.0338, 0.6278], ["O", 0.4821, 0.9295, 0.4781], ["Al", 0.3287, 0.3129, 0.8585], ["O", 0.3507, 0.1385, 0.7857], ["La", 0.8651, 0.4612, 0.7537], ["Al", 0.1941, 0.4571, 0.7971], ["Al", 0.0305, 0.2459, 0.7695], ["O", 0.7926, 0.275, 0.488], ["O", 0.4623, 0.2531, 0.95], ["O", 0.1231, 0.1174, 0.9785], ["Al", 0.9512, 0.5257, 0.5751], ["Al", 0.1636, 0.8094, 0.9168], ["Al", 0.0751, 0.9777, 0.7746], ["O", 0.8883, 0.5397, 0.8209], ["O", 0.8859, 0.8865, 0.46], ["O", 0.5104, 0.7233, 0.5314], ["Al", 0.9288, 0.0317, 0.6155], ["O", 0.8454, 0.4641, 0.5429], ["O", 0.8522, 0.8092, 0.734], ["O", 0.3106, 0.0043, 0.8507], ["Al", 0.5598, 0.3242, 0.8091], ["O", 0.7759, 0.3672, 0.9658], ["Al", 0.2997, 0.3761, 0.6313], ["Al", 0.1461, 0.6888, 0.5214], ["Al", 0.5828, 0.8373, 0.5054], ["Al", 0.3214, 0.901, 0.7375], ["O", 0.3006, 0.3582, 0.8078], ["Al", 0.9181, 0.0754, 0.7117], ["O", 0.6766, 0.8835, 0.7881], ["O", 0.6284, 0.649, 0.6287], ["O", 0.3159, 0.4261, 0.8962], ["O", 0.0288, 0.7959, 0.9479], ["O", 0.2167, 0.9172, 0.781], ["O", 0.1251, 0.6346, 0.4645], ["Al", 0.3663, 0.2604, 0.7528], ["O", 0.5676, 0.2588, 0.6505], ["O", 0.8882, 0.2739, 0.7888], ["La", 0.6719, 0.5938, 0.5522], ["O", 0.3905, 0.8999, 0.9869], ["O", 0.5577, 0.4338, 0.9121], ["O", 0.0438, 0.9864, 0.723], ["O", 0.8156, 0.7704, 0.5621], ["O", 0.6852, 0.6266, 0.8823], ["Al", 0.5482, 0.3383, 0.6039], ["O", 0.6195, 0.1254, 0.4597], ["O", 0.6554, 0.5913, 0.9758], ["O", 0.422, 0.4345, 0.6048], ["O", 0.7889, 0.776, 0.9346], ["O", 0.6828, 0.8796, 0.6251], ["Al", 0.4522, 0.158, 0.6613], ["O", 0.6362, 0.1234, 0.9776], ["O", 0.468, 0.1938, 0.7143], ["O", 0.519, 0.6761, 0.7714], ["O", 0.0598, 0.6794, 0.7792], ["O", 0.971, 0.8771, 0.6159], ["La", 0.4587, 0.06, 0.5544], ["Al", 0.8381, 0.5944, 0.8708], ["O", 0.7185, 0.3006, 0.731], ["Al", 0.9869, 0.8597, 0.8524], ["O", 0.228, 0.2522, 0.4924], ["O", 0.149, 0.6169, 0.9814], ["O", 0.9794, 0.4101, 0.6116], ["O", 0.4922, 0.3562, 0.7609], ["O", 0.1591, 0.5421, 0.8421], ["Al", 0.7454, 0.9103, 0.5755], ["Al", 0.5837, 0.808, 0.7523], ["O", 0.0514, 0.0791, 0.4751], ["O", 0.2748, 0.6171, 0.5424], ["O", 0.2048, 0.07, 0.5466], ["O", 0.3622, 0.4669, 0.9775], ["Al", 0.3508, 0.9233, 0.6444], ["O", 0.9947, 0.2094, 0.7175], ["O", 0.9538, 0.9195, 0.8036], ["Al", 0.3619, 0.746, 0.5364], ["Al", 0.969, 0.7655, 0.577], ["Al", 0.6698, 0.6874, 0.9345], ["O", 0.65, 0.1943, 0.8054], ["O", 0.688, 0.7478, 0.4804], ["O", 0.3435, 0.8763, 0.5641]]}, "structure_after_r2scan": {"lattice_angstrom": [[11.361, 0.0, 0.0], [0.0, 11.361, 0.0], [0.0, 0.0, 32.222]], "sites_fractional": [["Ge", 0.9783, 0.9848, 0.4375], ["Ge", 0.2617, 0.2756, 0.4384], ["Ge", 0.0196, 0.5186, 0.4383], ["Ge", 0.2306, 0.7321, 0.4386], ["Ge", 0.5221, 0.0157, 0.4342], ["Ge", 0.7264, 0.2224, 0.4411], ["Ge", 0.4932, 0.4772, 0.4467], ["Ge", 0.7695, 0.7857, 0.438], ["Ge", 0.1281, 0.3843, 0.3934], ["Ge", 0.3709, 0.1264, 0.3978], ["Ge", 0.1212, 0.8737, 0.3965], ["Ge", 0.3854, 0.6228, 0.4011], ["Ge", 0.625, 0.3702, 0.399], ["Ge", 0.8702, 0.1243, 0.3959], ["Ge", 0.6343, 0.8839, 0.3908], ["Ge", 0.8705, 0.6284, 0.3994], ["Ge", 0.9992, 0.2515, 0.3531], ["Ge", 0.2487, 0.9993, 0.3532], ["Ge", 0.9976, 0.7474, 0.3526], ["Ge", 0.2591, 0.5058, 0.352], ["Ge", 0.498, 0.2505, 0.353], ["Ge", 0.7553, 0.0065, 0.3485], ["Ge", 0.5012, 0.751, 0.3533], ["Ge", 0.7482, 0.499, 0.3544], ["Ge", 0.125, 0.125, 0.3085], ["Ge", 0.375, 0.375, 0.3085], ["Ge", 0.125, 0.625, 0.3085], ["Ge", 0.375, 0.875, 0.3085], ["Ge", 0.625, 0.125, 0.3085], ["Ge", 0.875, 0.375, 0.3085], ["Ge", 0.625, 0.625, 0.3085], ["Ge", 0.875, 0.875, 0.3085], ["Ge", 0.0, 0.0, 0.2644], ["Ge", 0.25, 0.25, 0.2644], ["Ge", 0.0, 0.5, 0.2644], ["Ge", 0.25, 0.75, 0.2644], ["Ge", 0.5, 0.0, 0.2644], ["Ge", 0.75, 0.25, 0.2644], ["Ge", 0.5, 0.5, 0.2644], ["Ge", 0.75, 0.75, 0.2644], ["Ge", 0.125, 0.375, 0.2204], ["Ge", 0.375, 0.125, 0.2204], ["Ge", 0.125, 0.875, 0.2204], ["Ge", 0.375, 0.625, 0.2204], ["Ge", 0.625, 0.375, 0.2204], ["Ge", 0.875, 0.125, 0.2204], ["Ge", 0.625, 0.875, 0.2204], ["Ge", 0.875, 0.625, 0.2204], ["Ge", 0.0, 0.25, 0.1763], ["Ge", 0.25, 0.0, 0.1763], ["Ge", 0.0, 0.75, 0.1763], ["Ge", 0.25, 0.5, 0.1763], ["Ge", 0.5, 0.25, 0.1763], ["Ge", 0.75, 0.0, 0.1763], ["Ge", 0.5, 0.75, 0.1763], ["Ge", 0.75, 0.5, 0.1763], ["Ge", 0.125, 0.125, 0.1322], ["Ge", 0.375, 0.375, 0.1322], ["Ge", 0.125, 0.625, 0.1322], ["Ge", 0.375, 0.875, 0.1322], ["Ge", 0.625, 0.125, 0.1322], ["Ge", 0.875, 0.375, 0.1322], ["Ge", 0.625, 0.625, 0.1322], ["Ge", 0.875, 0.875, 0.1322], ["Ge", 0.9959, 0.0018, 0.0874], ["Ge", 0.2583, 0.2429, 0.0881], ["Ge", 0.0003, 0.4958, 0.0876], ["Ge", 0.2479, 0.7559, 0.0897], ["Ge", 0.5007, 0.9946, 0.0867], ["Ge", 0.747, 0.2545, 0.0895], ["Ge", 0.4964, 0.5015, 0.0888], ["Ge", 0.755, 0.7451, 0.0855], ["Ge", 0.1351, 0.3716, 0.0468], ["Ge", 0.3606, 0.1017, 0.0408], ["Ge", 0.1143, 0.866, 0.0442], ["Ge", 0.3787, 0.6388, 0.0473], ["Ge", 0.6057, 0.3616, 0.0464], ["Ge", 0.8789, 0.141, 0.0452], ["Ge", 0.633, 0.8751, 0.0414], ["Ge", 0.8692, 0.6053, 0.04], ["Ge", 0.0383, 0.2292, 0.0015], ["Ge", 0.2249, 0.9775, 0.993], ["Ge", 0.0251, 0.7098, 0.0007], ["Ge", 0.2444, 0.5201, 0.0093], ["Ge", 0.5098, 0.2065, 0.0011], ["Ge", 0.7443, 0.0291, 0.0033], ["Ge", 0.4805, 0.7764, 0.9996], ["Ge", 0.7298, 0.4739, 0.0024], ["O", 0.0744, 0.0961, 0.797], ["La", 0.1412, 0.1023, 0.6748], ["O", 0.2135, 0.5122, 0.7513], ["Al", 0.1551, 0.4152, 0.7113], ["La", 0.4132, 0.9034, 0.9104], ["O", 0.6481, 0.4229, 0.6017], ["O", 0.3628, 0.3879, 0.4554], ["Al", 0.4056, 0.3848, 0.9357], ["Al", 0.1786, 0.9299, 0.5683], ["O", 0.2921, 0.9669, 0.6923], ["O", 0.4155, 0.5624, 0.8535], ["Al", 0.2633, 0.5525, 0.8755], ["Al", 0.8727, 0.8629, 0.9359], ["O", 0.8085, 0.0295, 0.5742], ["Al", 0.5596, 0.7722, 0.6457], ["O", 0.0098, 0.4529, 0.6986], ["O", 0.4739, 0.2497, 0.5582], ["O", 0.2505, 0.7328, 0.7213], ["O", 0.6025, 0.9325, 0.5419], ["O", 0.016, 0.1446, 0.6159], ["O", 0.2967, 0.2154, 0.6447], ["O", 0.4333, 0.8793, 0.7568], ["Al", 0.8965, 0.3514, 0.5113], ["Al", 0.6506, 0.4952, 0.6508], ["O", 0.5438, 0.4492, 0.6879], ["O", 0.0085, 0.6352, 0.5488], ["O", 0.2637, 0.6907, 0.8072], ["Al", 0.1094, 0.1543, 0.5124], ["La", 0.3986, 0.5971, 0.695], ["Al", 0.0428, 0.2762, 0.5893], ["O", 0.4496, 0.2463, 0.8523], ["La", 0.0149, 0.1194, 0.9064], ["O", 0.2409, 0.6782, 0.9052], ["O", 0.189, 0.1885, 0.8659], ["O", 0.7872, 0.0361, 0.7507], ["Al", 0.4172, 0.6741, 0.8152], ["O", 0.9953, 0.4264, 0.4794], ["O", 0.2024, 0.9217, 0.9392], ["O", 0.5836, 0.7535, 0.6992], ["La", 0.3318, 0.4052, 0.5347], ["O", 0.1883, 0.9442, 0.6221], ["O", 0.0417, 0.3673, 0.7778], ["O", 0.9193, 0.9321, 0.89], ["O", 0.8402, 0.2227, 0.9012], ["O", 0.5159, 0.7455, 0.946], ["Al", 0.5559, 0.4996, 0.868], ["O", 0.4044, 0.7729, 0.6451], ["O", 0.1837, 0.342, 0.5862], ["Al", 0.9224, 0.4799, 0.6557], ["O", 0.2472, 0.458, 0.6698], ["Al", 0.7357, 0.1754, 0.7693], ["O", 0.2085, 0.2736, 0.7255], ["O", 0.261, 0.777, 0.4896], ["O", 0.8535, 0.012, 0.663], ["Al", 0.7942, 0.8841, 0.7687], ["Al", 0.9977, 0.5937, 0.8247], ["O", 0.5264, 0.4901, 0.4996], ["Al", 0.874, 0.3508, 0.9307], ["La", 0.83, 0.7854, 0.6627], ["O", 0.0022, 0.2539, 0.5365], ["Al", 0.5498, 0.3003, 0.7084], ["O", 0.7833, 0.4831, 0.6788], ["O", 0.9098, 0.6082, 0.6236], ["O", 0.9205, 0.6902, 0.8607], ["La", 0.6243, 0.2068, 0.899], ["Al", 0.1777, 0.6629, 0.7619], ["O", 0.415, 0.8078, 0.8435], ["O", 0.5472, 0.0258, 0.8848], ["O", 0.0085, 0.2923, 0.952], ["O", 0.6189, 0.4129, 0.8302], ["O", 0.8714, 0.484, 0.9069], ["O", 0.1149, 0.8275, 0.8618], ["Al", 0.2174, 0.0961, 0.8222], ["La", 0.4939, 0.0049, 0.8121], ["O", 0.0837, 0.8313, 0.5402], ["O", 0.8482, 0.9903, 0.965], ["Al", 0.2504, 0.8369, 0.83], ["O", 0.4318, 0.0204, 0.6259], ["O", 0.4717, 0.9263, 0.4756], ["Al", 0.3032, 0.2921, 0.8584], ["O", 0.3255, 0.1175, 0.7845], ["La", 0.8402, 0.4312, 0.7526], ["Al", 0.1678, 0.4315, 0.7965], ["Al", 0.0007, 0.2197, 0.7717], ["O", 0.7843, 0.2809, 0.4858], ["O", 0.4464, 0.2397, 0.9518], ["O", 0.1177, 0.1056, 0.9786], ["Al", 0.9383, 0.5264, 0.5778], ["Al", 0.1412, 0.7892, 0.9165], ["Al", 0.0491, 0.9522, 0.7735], ["O", 0.8621, 0.5177, 0.8194], ["O", 0.8797, 0.8792, 0.4603], ["O", 0.497, 0.7173, 0.5303], ["Al", 0.9106, 0.0266, 0.6128], ["O", 0.838, 0.4661, 0.5426], ["O", 0.8293, 0.7904, 0.7296], ["O", 0.2857, 0.9801, 0.8491], ["Al", 0.5336, 0.3031, 0.8087], ["O", 0.7795, 0.3538, 0.9732], ["Al", 0.2805, 0.3621, 0.6289], ["Al", 0.1317, 0.6871, 0.5194], ["Al", 0.5682, 0.8316, 0.5036], ["Al", 0.294, 0.8768, 0.7352], ["O", 0.2779, 0.3371, 0.8077], ["Al", 0.8944, 0.0557, 0.7109], ["O", 0.6516, 0.8586, 0.7862], ["O", 0.6128, 0.633, 0.6288], ["O", 0.2938, 0.4058, 0.8962], ["O", 0.0086, 0.7801, 0.949], ["O", 0.1912, 0.8926, 0.7795], ["O", 0.1123, 0.6353, 0.4634], ["Al", 0.3422, 0.2403, 0.7517], ["O", 0.5459, 0.2436, 0.6483], ["O", 0.8577, 0.2434, 0.7903], ["La", 0.6581, 0.5844, 0.5516], ["O", 0.3819, 0.8958, 0.9873], ["O", 0.5387, 0.4161, 0.9123], ["O", 0.0201, 0.9669, 0.7221], ["O", 0.7957, 0.7695, 0.559], ["O", 0.6632, 0.6091, 0.8824], ["Al", 0.5293, 0.3255, 0.6022], ["O", 0.6141, 0.1231, 0.4588], ["O", 0.6426, 0.5739, 0.9761], ["O", 0.4043, 0.4237, 0.6044], ["O", 0.7632, 0.7659, 0.9383], ["O", 0.6637, 0.865, 0.624], ["Al", 0.4297, 0.1447, 0.6586], ["O", 0.6293, 0.1176, 0.9783], ["O", 0.4421, 0.1768, 0.7119], ["O", 0.4946, 0.6517, 0.7699], ["O", 0.0353, 0.66, 0.779], ["O", 0.958, 0.8732, 0.6095], ["La", 0.4349, 0.0537, 0.5519], ["Al", 0.813, 0.5697, 0.8689], ["O", 0.6909, 0.2763, 0.7311], ["Al", 0.9613, 0.8356, 0.8511], ["O", 0.2199, 0.2475, 0.4905], ["O", 0.1376, 0.6123, 0.9838], ["O", 0.9663, 0.3987, 0.6102], ["O", 0.4684, 0.3348, 0.7605], ["O", 0.1342, 0.5194, 0.8417], ["Al", 0.7214, 0.9061, 0.5748], ["Al", 0.5569, 0.7843, 0.751], ["O", 0.0408, 0.074, 0.4745], ["O", 0.2573, 0.6135, 0.5417], ["O", 0.1944, 0.0687, 0.5454], ["O", 0.3471, 0.4597, 0.9762], ["Al", 0.3288, 0.9083, 0.641], ["O", 0.9691, 0.1891, 0.7191], ["O", 0.9266, 0.8941, 0.8021], ["Al", 0.3485, 0.739, 0.5354], ["Al", 0.9503, 0.7814, 0.5658], ["Al", 0.6507, 0.6697, 0.9347], ["O", 0.6216, 0.1706, 0.8055], ["O", 0.6754, 0.7449, 0.4788], ["O", 0.3232, 0.8679, 0.563]]}, "definitions": "The barrier for holes is the channel's valence edge less the insulator's, and that for electrons is the insulator's conduction edge less the channel's. By our own rule, the glass's valence edge passes over one filled level for every 20 anions, which in oxides usually puts it 0.2 to 0.7 eV under the highest, and with nitrogen can put it further. Its conduction edge passes over up to as many empty levels that are spread over fewer than ten atoms.", "run_times": ["r²SCAN and HSE06 on the channel's crystal in our DFT code (8 atoms): 44 s on 16 vCPUs (Intel Xeon).", "melt, quench and vibrations of the glass with PET-MAD, 6 runs (115 atoms): 1,783 to 2,730 s each on 4 vCPUs (AMD EPYC).", "r²SCAN relaxation of the glass in our DFT code, 6 runs (115 atoms): 101 to 402 s each on 16 vCPUs (AMD EPYC, Intel Xeon).", "levels of the glass in our DFT code, once with HSE06 and twice with dielectric-dependent PBE0, 6 runs (115 atoms): 206 to 384 s each on 16 vCPUs (AMD EPYC, Intel Xeon).", "melt and quench of the insulator on the channel with PET-MAD, 10 runs (244 atoms): 980 to 1,365 s each on 16 vCPUs (AMD EPYC).", "r²SCAN relaxation of the stack in our DFT code, 10 runs (244 atoms): 279 to 849 s each on 16 vCPUs (AMD EPYC, Intel Xeon)."]}